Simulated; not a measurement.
{"material": "amorphous SiO₂/largely crystalline HfO₂ with an oxide layer of La, at 3.6×10¹⁴ cations/cm²", "family": "thinner and thicker dipole layers between amorphous silica and largely crystalline hafnia", "design": {"dopant": "La", "codopant": null, "share": 50, "cations": 4}, "added_cations_1e14_per_cm2": {"La": 3.63}, "method": "Learned potentials made this structure. NEP89 quenched the two films, and PET-MAD relaxed them, and then, with every mass set to 25 u, melted the middle of the stack at 5000 K, held it at 3200 K for 4.5 ps, cooled it to 1400 K in 9 ps and then to 100 K, and relaxed it. r²SCAN at 500 eV (PAW, Γ point, dipole correction) then relaxed it for up to 12 steps, towards 0.12 eV/Å. Atoms tagged 0 stayed where the potentials put them, and those tagged 2 moved as one body. The undoped stacks' and crystalline oxides' values were calculated beforehand in the DFT code, with the same PAW files. A threshold shift is the vacuum step of a blank, which is the same stack with a layer of HfO₂, less this stack's. The blank's layer has as many cations as this one. What HSE06 adds to the blank is taken from a blank with eight. No cell was tested for whether bonds still join the silica to the hafnia.", "check_against_measurements": "At this dose the method failed its check. With La, Al and Y, mean shifts from the blank were 0.165 V off, where predicting no shift gives 0.166, though the three came out in the measured order. From the stack with no layer, which wasn't the check's zero, they were 0.05 V off. The measured values were interpolated or scaled from other doses, and the other elements and quantities are unchecked at this one. Measured with La alone, in other stacks: −55 mV for each 10¹⁴/cm² (Suarez-Segovia et al., IEEE Electron Device Letters), and −0.35 V from a cap of unknown dose (Sato et al., VLSI Symposium 2008).", "limits": "There is no silicon channel, gate metal or fixed charge, and the layer was put at the interface by hand. The potentials have no explicit long-range electrostatics. PET-MAD's energies favour large dipoles more than r²SCAN's do, so it probably exaggerates differences between layers. The slab's free faces can set its gap. The melt's height is fixed by an assumed volume for each oxide, which the added thickness mostly repeats.", "note": "This is one small glass. Its step scatters from glass to glass by 0.6 to 1.2 V, depending on the layer, so only the mean of many is a prediction. A state's shares are as the DFT code divides it among the atoms, and another division would give other shares.", "zero_of_the_shifts": "The blank only adds HfO₂ to HfO₂, which should shift nothing, yet its vacuum step lies 0.21 ± 0.05 V from that of the stack with no layer, for an unknown cause. So the zero of these shifts is unsure by about that much, and those from the blank were mostly more negative than the measured ones.", "threshold_shift_of_all_cells_V": {"mean": -0.358, "standard_error": 0.069, "cells": 128, "mean_from_the_stack_with_no_layer": -0.145}, "r2SCAN": {"vacuum_step_hafnia_less_silica_eV": -1.262, "slab_gap_eV": 3.807, "highest_filled_state_shares": {"O": 0.92, "Si": 0.01, "Hf": 0.01, "La": 0.06}, "lowest_empty_state_shares": {"O": 0.39, "Si": 0.0, "Hf": 0.61, "La": 0.0}, "threshold_shift_V": -0.125, "largest_force_left_eV_per_angstrom": 0.053, "dopants": {"La": {"effective_coordination_number": 4.84, "oxygen_bond_angstrom": 2.411, "share_of_its_oxygens_on_Si": 0.4, "share_of_its_oxygens_on_Hf": 0.6}}, "Si_O_Si_bridges": 43, "oxygens_on_one_Si": 11, "O_O_bonds": 0}, "structure_from_the_learned_potentials": {"cell_angstrom": [10.5, 10.5, 28.0], "elements": "O O Si O Si O O O O O Si Si O O O O O O O Si O O Si O O O O O Si O O O O Si O Si O Si O O Si O O O Si O O O Si O Si Si Si Si Si O O O O O O O O O Si Si Si Si O Si O Si O O O Hf O O O O O O O Hf Hf O O O O O Hf Hf O O O O O O Hf Hf O O Hf O Hf O O Hf Hf O Hf Hf O O Hf O Hf O O Hf O O O O O O Hf O Hf O O Hf O O O Hf O Hf Hf O O Hf Hf O La O La O La O O O O La", "tags": "1110110010000111110001001100101010111010100110110100000000110000011111112122121211122221112122111121111112211221122212222121222211221112112221121111111111", "positions_angstrom": [[2.084, 3.626, 11.849], [10.46, 4.602, 9.681], [1.233, 0.657, 9.221], [2.556, 7.418, 8.672], [2.103, 1.969, 11.922], [8.885, 5.128, 11.441], [2.048, 0.667, 7.845], [3.734, 3.728, 5.911], [1.311, 9.623, 9.787], [0.396, 8.59, 7.627], [4.088, 7.032, 8.322], [5.14, 9.681, 6.793], [4.251, 5.845, 7.234], [1.021, 1.393, 12.95], [5.47, 10.36, 12.391], [6.914, 3.35, 12.134], [0.204, 7.179, 9.878], [0.517, 6.145, 12.228], [7.866, 5.01, 7.522], [4.957, 4.532, 6.596], [5.914, 10.472, 7.994], [8.129, 0.059, 9.403], [1.022, 4.642, 8.485], [4.654, 8.32, 7.532], [8.867, 2.388, 10.694], [6.369, 8.944, 10.181], [7.579, 8.41, 7.823], [7.849, 2.363, 8.262], [0.604, 1.239, 17.446], [9.134, 9.117, 5.751], [1.085, 2.715, 17.995], [1.551, 3.405, 7.573], [6.943, 4.337, 9.835], [1.189, 8.236, 8.975], [7.421, 8.689, 12.691], [10.307, 5.828, 10.822], [4.834, 8.021, 12.037], [7.139, 3.821, 8.342], [3.298, 5.877, 11.685], [9.204, 5.132, 5.379], [3.042, 4.484, 10.839], [6.347, 9.361, 5.717], [3.873, 10.435, 6.12], [2.416, 4.837, 9.403], [6.14, 9.0, 11.794], [7.524, 7.031, 5.636], [5.892, 5.684, 11.836], [10.282, 1.252, 8.846], [2.306, 0.413, 6.261], [3.592, 1.586, 12.39], [7.704, 5.474, 5.974], [7.001, 9.549, 8.817], [0.225, 5.644, 5.767], [2.143, 3.384, 6.031], [7.676, 8.526, 6.198], [5.615, 3.677, 7.813], [6.231, 4.824, 5.567], [2.024, 1.841, 5.528], [4.831, 6.67, 9.692], [1.857, 0.231, 16.928], [0.423, 7.21, 5.311], [0.58, 5.734, 7.361], [1.295, 9.807, 5.596], [1.266, 4.502, 5.202], [0.193, 8.676, 6.036], [4.699, 6.628, 11.308], [6.011, 4.227, 11.138], [8.772, 1.535, 9.33], [7.826, 7.886, 15.466], [8.532, 3.528, 11.816], [4.503, 3.762, 10.736], [4.171, 0.366, 13.285], [9.231, 6.998, 20.963], [2.875, 9.971, 13.733], [7.481, 9.75, 22.736], [5.734, 8.462, 22.357], [6.198, 0.309, 16.997], [2.236, 4.478, 20.773], [0.249, 8.398, 18.376], [3.985, 2.068, 22.795], [0.654, 0.406, 19.112], [7.489, 3.203, 19.024], [7.487, 0.442, 19.166], [9.238, 3.219, 22.361], [0.483, 0.634, 21.262], [5.739, 4.47, 20.776], [0.487, 2.068, 22.79], [2.426, 8.1, 17.164], [8.967, 3.41, 17.017], [0.468, 5.424, 19.042], [9.232, 8.462, 22.355], [4.017, 6.962, 17.656], [3.979, 9.752, 22.731], [7.483, 7.31, 22.783], [3.924, 3.183, 18.539], [7.639, 8.491, 18.479], [3.966, 5.619, 19.177], [9.497, 0.669, 17.418], [7.483, 5.879, 21.257], [9.248, 9.662, 18.754], [7.402, 5.745, 19.073], [3.972, 0.32, 18.959], [5.714, 4.225, 18.596], [5.984, 3.018, 16.988], [1.083, 0.089, 14.45], [3.98, 7.312, 22.783], [3.983, 4.507, 22.728], [2.347, 9.54, 18.624], [9.559, 2.981, 15.099], [0.479, 9.753, 22.727], [3.982, 5.881, 21.257], [0.678, 6.834, 17.092], [5.508, 8.241, 17.06], [7.487, 2.066, 22.798], [3.984, 0.634, 21.269], [0.485, 4.509, 22.724], [7.544, 1.842, 17.444], [5.737, 9.72, 20.778], [2.234, 7.0, 20.959], [5.738, 3.216, 22.363], [2.236, 1.748, 20.975], [9.262, 3.133, 13.161], [5.733, 6.994, 20.966], [10.477, 4.716, 15.056], [2.231, 9.724, 20.773], [9.236, 4.473, 20.773], [2.236, 3.22, 22.359], [5.736, 1.745, 20.982], [7.266, 7.025, 17.148], [0.459, 1.661, 15.678], [9.234, 1.748, 20.977], [7.485, 0.631, 21.27], [2.343, 5.551, 17.096], [0.715, 7.264, 15.206], [3.037, 3.455, 15.068], [2.232, 8.464, 22.352], [4.032, 8.336, 19.106], [5.719, 9.658, 18.585], [0.482, 5.883, 21.251], [7.488, 4.506, 22.731], [9.227, 9.723, 20.776], [9.038, 4.614, 18.615], [2.252, 4.229, 18.661], [0.484, 7.313, 22.779], [9.408, 7.355, 13.778], [1.892, 1.56, 10.372], [3.975, 1.981, 16.394], [10.006, 9.595, 14.099], [1.961, 5.13, 14.193], [4.944, 0.754, 14.635], [5.656, 5.706, 17.133], [9.179, 6.181, 17.236], [7.977, 1.645, 15.376], [7.096, 10.155, 14.748]]}, "structure_after_r2SCAN": {"cell_angstrom": [10.5, 10.5, 28.0], "elements": "O O Si O Si O O O O O Si Si O O O O O O O Si O O Si O O O O O Si O O O O Si O Si O Si O O Si O O O Si O O O Si O Si Si Si Si Si O O O O O O O O O Si Si Si Si O Si O Si O O O Hf O O O O O O O Hf Hf O O O O O Hf Hf O O O O O O Hf Hf O O Hf O Hf O O Hf Hf O Hf Hf O O Hf O Hf O O Hf O O O O O O Hf O Hf O O Hf O O O Hf O Hf Hf O O Hf Hf O La O La O La O O O O La", "tags": "1110110010000111110001001100101010111010100110110100000000110000011111112122121211122221112122111121111112211221122212222121222211221112112221121111111111", "positions_angstrom": [[2.168, 3.677, 11.822], [10.482, 4.602, 9.69], [1.227, 0.658, 9.216], [2.556, 7.418, 8.672], [2.2, 2.025, 11.863], [8.907, 5.194, 11.396], [2.048, 0.667, 7.845], [3.734, 3.728, 5.911], [1.317, 9.626, 9.792], [0.396, 8.59, 7.627], [4.088, 7.032, 8.322], [5.14, 9.681, 6.793], [4.251, 5.845, 7.234], [1.191, 1.463, 12.956], [5.613, 10.4, 12.374], [6.996, 3.381, 12.124], [0.171, 7.195, 9.816], [0.597, 6.242, 12.14], [7.866, 5.01, 7.522], [4.957, 4.532, 6.596], [5.914, 10.472, 7.994], [8.118, 0.063, 9.412], [1.022, 4.642, 8.485], [4.654, 8.32, 7.532], [8.891, 2.406, 10.65], [6.384, 8.927, 10.171], [7.579, 8.41, 7.823], [7.849, 2.363, 8.262], [0.875, 1.683, 17.322], [9.134, 9.117, 5.751], [1.378, 3.15, 17.872], [1.551, 3.405, 7.573], [6.982, 4.355, 9.828], [1.189, 8.236, 8.975], [7.607, 8.796, 12.608], [10.323, 5.869, 10.789], [4.969, 8.037, 12.078], [7.139, 3.821, 8.342], [3.365, 5.943, 11.654], [9.204, 5.132, 5.379], [3.096, 4.544, 10.808], [6.347, 9.361, 5.717], [3.873, 10.435, 6.12], [2.432, 4.87, 9.383], [6.262, 9.029, 11.791], [7.524, 7.031, 5.636], [5.954, 5.704, 11.832], [10.274, 1.218, 8.804], [2.306, 0.413, 6.261], [3.721, 1.612, 12.201], [7.704, 5.474, 5.974], [7.001, 9.549, 8.817], [0.225, 5.644, 5.767], [2.143, 3.384, 6.031], [7.676, 8.526, 6.198], [5.615, 3.677, 7.813], [6.231, 4.824, 5.567], [2.024, 1.841, 5.528], [4.868, 6.703, 9.681], [2.081, 0.611, 16.788], [0.423, 7.21, 5.311], [0.58, 5.734, 7.361], [1.295, 9.807, 5.596], [1.266, 4.502, 5.202], [0.193, 8.676, 6.036], [4.787, 6.672, 11.298], [6.065, 4.247, 11.141], [8.777, 1.529, 9.311], [8.041, 8.249, 15.336], [8.605, 3.582, 11.748], [4.555, 3.822, 10.705], [4.366, 0.549, 13.241], [9.524, 7.462, 20.81], [3.125, 10.19, 13.866], [7.774, 10.215, 22.584], [6.026, 8.926, 22.204], [6.46, 0.739, 16.853], [2.528, 4.943, 20.62], [0.535, 8.852, 18.267], [4.278, 2.532, 22.643], [0.94, 0.866, 18.972], [7.777, 3.656, 18.886], [7.765, 0.89, 19.02], [9.53, 3.684, 22.208], [0.775, 1.099, 21.11], [6.032, 4.934, 20.624], [0.78, 2.533, 22.637], [2.699, 8.536, 17.047], [9.271, 3.815, 16.88], [0.768, 5.878, 18.882], [9.524, 8.927, 22.202], [4.303, 7.407, 17.508], [4.271, 10.217, 22.578], [7.775, 7.775, 22.631], [4.217, 3.624, 18.4], [7.931, 8.94, 18.332], [4.252, 6.068, 19.026], [9.773, 1.108, 17.297], [7.776, 6.344, 21.104], [9.527, 10.106, 18.617], [7.694, 6.19, 18.921], [4.247, 0.766, 18.764], [5.997, 4.668, 18.446], [6.267, 3.457, 16.848], [1.304, 0.304, 14.551], [4.273, 7.777, 22.63], [4.276, 4.972, 22.576], [2.629, 9.973, 18.501], [9.792, 3.308, 14.95], [0.771, 10.218, 22.575], [4.274, 6.346, 21.104], [0.985, 7.27, 17.02], [5.796, 8.675, 16.934], [7.78, 2.53, 22.645], [4.276, 1.099, 21.116], [0.777, 4.973, 22.572], [7.812, 2.274, 17.309], [6.03, 10.185, 20.626], [2.526, 7.465, 20.806], [6.03, 3.681, 22.211], [2.528, 2.213, 20.822], [9.45, 3.19, 13.018], [6.025, 7.459, 20.814], [10.535, 5.118, 14.737], [2.523, 10.189, 20.62], [9.528, 4.938, 20.621], [2.529, 3.684, 22.206], [6.029, 2.21, 20.829], [7.538, 7.448, 17.036], [0.731, 2.068, 15.577], [9.526, 2.213, 20.824], [7.777, 1.096, 21.117], [2.633, 5.97, 16.94], [1.035, 7.583, 15.109], [3.236, 3.753, 14.97], [2.525, 8.929, 22.2], [4.319, 8.774, 18.968], [6.008, 10.092, 18.436], [0.775, 6.348, 21.098], [7.78, 4.971, 22.579], [9.52, 10.188, 20.624], [9.328, 5.045, 18.454], [2.556, 4.661, 18.515], [0.776, 7.777, 22.626], [9.648, 7.551, 13.765], [1.867, 1.608, 10.336], [4.302, 2.321, 16.276], [10.165, 9.876, 14.243], [2.173, 5.429, 14.115], [5.223, 1.138, 14.458], [5.934, 6.136, 16.984], [9.473, 6.611, 17.085], [8.216, 2.031, 15.269], [7.403, 10.497, 14.572]]}, "run_times": ["melt and quench of 2 cells with the learned potential PET-MAD, 64 runs (154 atoms): 1,943 to 4,357 s each on 4 vCPUs (AMD EPYC, Intel Xeon).", "r²SCAN relaxation, 128 runs (154 atoms): 103 to 865 s each on 16 vCPUs (AMD EPYC, Intel Xeon).", "HSE06 single point, 4 runs (154 atoms): 361 to 417 s each on 16 vCPUs (AMD EPYC)."]}